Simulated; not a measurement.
{"material": "Ca₂N on Si(111)", "family": "metallic compounds on silicon and germanium", "design": {"semiconductor": "Si", "face": "(111)", "contact": "Ca2N"}, "name": "Ca₂N on Si(111)", "semiconductor": "Si", "semiconductor_face": "(111)", "contact": "Ca2N", "contact_structure": "relaxed from COD 2200084", "contact_space_group": "R-3m", "spin": "none, so any magnetic order is left out", "terminating_element": null, "segregated_element": null, "method": "Periodic cells of alternating semiconductor and contact, each with two interfaces and its own orientation of the contact, which takes the strain. The learned potential PET-MAD chose each cell's endings and arrangement. Our DFT code then relaxed all but the semiconductor's middle in r²SCAN (PAW, 480 eV). A barrier joins r²SCAN's Fermi level to the bulk's HSE06 band edges through the electrostatic potential in that middle, with spin–orbit coupling in the valence edge. It and the interface energy are means of the cell's two interfaces. The interface energy is against the bulk semiconductor and the strained contact, whose strain energy is the learned potential's, at the chemical potentials given, which are in the middle of any range that is left free, and against the pure element for any added atoms. That with no reservoir has each cell at the potentials that favour it least, of those that the two crystals allow. A relaxation has settled once its forces are under 0.12 eV/Å and the next step promises under 0.03 eV, or once they are under 0.35 eV/Å and two steps have gained under 0.03 eV.", "check_against_measurements": {"summary": "This method failed its comparison with measurements on such contacts. Against published barriers of 12 compound contacts on Si and Ge, half of them sputtered nitrides and most with one reading, it was 0.30 eV off (root mean square). The difference between two contacts was 0.36 eV off, which is worse than the 0.26 eV of predicting none, and had the right sign in only 7 of 18 pairs that differ by 0.2 eV or more. Three of the nitrides, including the worst miss, had an amorphous layer at the interface, which the calculation lacks, but it fails without them too. SiGe and interface energies are unchecked. So these values are this method's, and aren't known to be a real contact's.", "properties": {}}, "notes": ["every interface is clean and at 0 K; the search lets the outer 3 to 4 Å of each crystal mix, which for a reactive metal can take up most or all of the contact, as that may be only 11 Å thick", "the search is short and can miss the lowest arrangement, and the barriers have no image lowering or band bending", "the k-mesh is shifted to leave out the zone's centre, so states at a band's very edge aren't sampled; a negative barrier means that the Fermi level lies in the band, and its size is rough", "VASP supplied the band edges' small steps from the k-mesh to the true extrema, and the spin–orbit shift"], "caution": "Some of these results are doubtful; see the notes after them.", "electron_barrier_eV": 0.75, "hole_barrier_eV": 0.37, "hse06_band_gap_eV": 1.12, "interface_energy_J_per_m2": -0.03, "interface_energy_with_no_reservoir_J_per_m2": 0.45, "values_are": "means over the cells", "cells_without_a_result": 0, "barrier_standard_error_eV": 0.1, "barrier_standard_error_is": "from the 0.14 eV by which such a contact's cells usually scatter", "chemical_potentials_against_the_elements_eV": {"Si": 0.0, "Ca": -0.67, "N": -1.35}, "cells": [{"contact_face": "(0001)", "contact_strains_percent": [-5.5, -5.5], "area_angstrom2": 89.7, "formula": "Ca34N23Si112", "electron_barrier_eV": 0.76, "hole_barrier_eV": 0.36, "interface_energy_J_per_m2": -0.02, "k_mesh": [4, 4, 1], "largest_force_eV_per_angstrom": 0.095, "relaxation_settled": true, "thickest_mixed_layer_angstrom": 0.0, "contact_atoms": 57, "contact_atoms_over_3.6_angstrom_from_the_semiconductors": 27, "structure_from_the_learned_potential": {"lattice_angstrom": [[-1.923, 9.993, 0.0], [-7.693, -6.662, 0.0], [1.346, -2.518, 38.738]], "species": ["Ca", "Ca", "Ca", "Ca", "Ca", "Ca", "Ca", "Ca", "N", "N", "N", "N", "N", "N", "N", "N", "Si", "Si", "Si", "Si", "Si", "Si", "Si", "Si", "Si", "Si", "Si", "Si", "Si", "Si", "Si", "Si", "Si", "Si", "Si", "Si", "Si", "Si", "Si", "Si", "Si", "Si", "Si", "Si", "Si", "Si", "Si", "Si", "Si", "Si", "Si", "Si", "Si", "Si", "Si", "Si", "Si", "Si", "Si", "Si", "Si", "Si", "Si", "Si", "Si", "Si", "Si", "Si", "Si", "Si", "Si", "Si", "Si", "Si", "Si", "Si", "Si", "Si", "Si", "Si", "Si", "Si", "Si", "Si", "Si", "Si", "Si", "Si", "Si", "Si", "Si", "Si", "Si", "Si", "Si", "Si", "Si", "Si", "Si", "Si", "Si", "Si", "Si", "Si", "Si", "Si", "Si", "Si", "Si", "Si", "Si", "Si", "Si", "Si", "Si", "Si", "Si", "Si", "Si", "Si", "Si", "Si", "Si", "Si", "Si", "Si", "Si", "Si", "N", "N", "N", "N", "N", "N", "Ca", "Ca", "Ca", "Ca", "Ca", "Ca", "Ca", "Ca", "Ca", "Ca", "Ca", "Ca", "Ca", "Ca", "Ca", "Ca", "Ca", "N", "N", "N", "N", "N", "N", "N", "N", "N", "Ca", "Ca", "Ca", "Ca", "Ca", "Ca", "Ca", "Ca", "Ca"], "cartesian_positions_angstrom": [[-2.925, 6.713, -13.978], [-5.904, 3.48, -13.959], [-3.702, 0.201, -13.943], [-0.172, 0.09, -13.854], [-3.972, -2.797, -13.728], [-7.156, -2.742, -13.705], [-7.24, 0.363, -13.778], [-2.613, 3.54, -13.614], [-4.551, 5.251, -13.316], [-2.028, -1.307, -13.24], [-5.526, -1.087, -13.215], [-7.83, 2.444, -13.18], [-1.215, 5.457, -13.14], [-0.697, 2.156, -13.14], [-4.294, 2.119, -13.085], [-4.852, -3.909, -11.938], [-5.243, 5.337, -11.73], [-1.934, -1.227, -11.518], [-5.714, -1.04, -11.495], [-7.766, 2.39, -11.479], [-8.06, -4.486, -11.462], [-1.61, 5.544, -11.452], [-4.05, 2.093, -11.407], [-5.998, -3.315, -10.824], [-3.62, 6.609, -10.611], [-0.102, -0.002, -10.579], [-7.562, 0.149, -10.571], [-3.784, -0.097, -10.545], [-2.121, 3.364, -10.538], [-5.799, 3.324, -10.545], [-5.773, -3.356, -8.39], [-3.799, 6.662, -8.272], [-0.02, -0.002, -8.243], [-7.647, 0.028, -8.239], [-3.83, -0.019, -8.221], [-1.954, 3.348, -8.221], [-5.779, 3.36, -8.22], [-3.847, -2.256, -7.494], [-7.669, -2.223, -7.494], [-7.714, 4.458, -7.47], [-1.9, 7.776, -7.451], [-5.74, 1.13, -7.445], [-1.926, 1.118, -7.445], [-3.855, 4.464, -7.436], [-7.693, -2.221, -5.104], [-1.923, 7.773, -5.104], [-5.77, 1.11, -5.104], [-7.693, 4.442, -5.104], [-1.923, 1.11, -5.104], [-3.846, 4.442, -5.104], [-3.846, -2.221, -5.104], [-5.77, -1.11, -4.318], [-7.693, 2.221, -4.318], [-3.846, 2.221, -4.318], [-5.77, 5.552, -4.318], [-7.693, -4.442, -4.318], [-1.923, 5.552, -4.318], [-1.923, -1.11, -4.318], [-5.77, -1.11, -1.963], [-7.693, 2.221, -1.963], [-3.846, 2.221, -1.963], [-5.77, 5.552, -1.963], [-7.693, -4.442, -1.963], [-1.923, 5.552, -1.963], [-1.923, -1.11, -1.963], [-3.846, 0.0, -1.178], [-5.77, 3.331, -1.178], [-1.923, 3.331, -1.178], [-3.846, 6.662, -1.178], [-5.77, -3.331, -1.178], [-7.693, 0.0, -1.178], [-1.923, 9.993, -1.178], [-3.846, 0.0, 1.178], [-5.77, 3.331, 1.178], [-1.923, 3.331, 1.178], [-3.846, 6.662, 1.178], [-5.77, -3.331, 1.178], [-7.693, 0.0, 1.178], [-1.923, 9.993, 1.178], [-1.923, 1.11, 1.963], [-3.846, 4.442, 1.963], [-7.693, -2.221, 1.963], [-1.923, 7.773, 1.963], [-3.846, -2.221, 1.963], [-5.77, 1.11, 1.963], [-7.693, 4.442, 1.963], [-1.923, 1.11, 4.318], [-3.846, 4.442, 4.318], [-7.693, -2.221, 4.318], [-1.923, 7.773, 4.318], [-3.846, -2.221, 4.318], [-5.77, 1.11, 4.318], [-7.693, 4.442, 4.318], [-7.693, -4.442, 5.104], [-1.923, 5.552, 5.104], [-5.77, -1.11, 5.104], [-7.693, 2.221, 5.104], [-1.923, -1.11, 5.104], [-3.846, 2.221, 5.104], [-5.77, 5.552, 5.104], [-1.935, -1.114, 7.44], [-7.698, -4.423, 7.446], [-5.776, 5.532, 7.454], [-3.828, 2.217, 7.456], [-7.687, 2.206, 7.466], [-1.931, 5.579, 7.471], [-5.798, -1.122, 7.494], [-0.008, 0.012, 8.17], [-3.852, -0.009, 8.226], [-1.918, 3.361, 8.242], [-3.879, 6.668, 8.241], [-5.75, 3.307, 8.24], [-5.766, -3.366, 8.274], [-7.714, 0.007, 8.34], [-0.064, 0.031, 10.484], [-3.807, -0.016, 10.563], [-3.962, 6.67, 10.578], [-5.697, 3.254, 10.578], [-1.913, 3.406, 10.589], [-5.791, -3.451, 10.625], [-7.747, 0.018, 10.73], [-1.897, 1.21, 11.417], [-7.676, 4.164, 11.439], [-2.149, 7.88, 11.447], [-3.848, 4.495, 11.471], [-5.713, 1.05, 11.499], [-7.628, -2.254, 11.537], [-3.955, -2.229, 11.527], [-2.364, 8.155, 13.127], [-7.668, 3.845, 13.155], [-3.815, 4.581, 13.178], [-7.476, -2.414, 13.245], [-5.612, 0.962, 13.238], [-4.093, -2.14, 13.264], [-3.489, 0.079, 13.553], [-5.645, -3.885, 13.646], [-7.911, 1.318, 13.692], [-0.234, 0.303, 13.814], [-1.864, 3.616, 13.84], [-5.479, 3.251, 13.894], [-3.984, 6.769, 13.914], [-6.057, -1.081, 14.327], [-6.236, 1.374, 18.019], [-3.663, 3.59, 17.997], [-8.777, -0.825, 17.954], [-5.574, -1.961, 18.03], [-3.02, 0.258, 17.97], [-8.138, -4.181, 17.961], [-6.854, 4.719, 18.024], [-4.309, 6.923, 18.0], [-9.415, 2.497, 18.01], [-4.934, -0.103, 19.305], [-2.371, 2.11, 19.264], [-7.505, -2.32, 19.278], [-4.291, -3.438, 19.338], [-1.736, -1.21, 19.278], [-6.859, -5.648, 19.306], [-5.579, 3.228, 19.316], [-3.014, 5.45, 19.268], [-8.147, 1.015, 19.314], [-7.501, 2.872, 20.608], [-4.919, 5.068, 20.595], [-2.38, 7.294, 20.568], [-6.865, -0.474, 20.589], [-4.289, 1.737, 20.573], [-1.724, 3.976, 20.541], [-6.222, -3.797, 20.596], [-3.645, -1.576, 20.602], [-1.098, 0.646, 20.562]]}, "structure_relaxed_in_r2scan": {"lattice_angstrom": [[-1.923, 9.993, 0.0], [-7.693, -6.662, 0.0], [1.38, -2.477, 38.658]], "species": ["Ca", "Ca", "Ca", "Ca", "Ca", "Ca", "Ca", "Ca", "N", "N", "N", "N", "N", "N", "N", "N", "Si", "Si", "Si", "Si", "Si", "Si", "Si", "Si", "Si", "Si", "Si", "Si", "Si", "Si", "Si", "Si", "Si", "Si", "Si", "Si", "Si", "Si", "Si", "Si", "Si", "Si", "Si", "Si", "Si", "Si", "Si", "Si", "Si", "Si", "Si", "Si", "Si", "Si", "Si", "Si", "Si", "Si", "Si", "Si", "Si", "Si", "Si", "Si", "Si", "Si", "Si", "Si", "Si", "Si", "Si", "Si", "Si", "Si", "Si", "Si", "Si", "Si", "Si", "Si", "Si", "Si", "Si", "Si", "Si", "Si", "Si", "Si", "Si", "Si", "Si", "Si", "Si", "Si", "Si", "Si", "Si", "Si", "Si", "Si", "Si", "Si", "Si", "Si", "Si", "Si", "Si", "Si", "Si", "Si", "Si", "Si", "Si", "Si", "Si", "Si", "Si", "Si", "Si", "Si", "Si", "Si", "Si", "Si", "Si", "Si", "Si", "Si", "N", "N", "N", "N", "N", "N", "Ca", "Ca", "Ca", "Ca", "Ca", "Ca", "Ca", "Ca", "Ca", "Ca", "Ca", "Ca", "Ca", "Ca", "Ca", "Ca", "Ca", "N", "N", "N", "N", "N", "N", "N", "N", "N", "Ca", "Ca", "Ca", "Ca", "Ca", "Ca", "Ca", "Ca", "Ca"], "cartesian_positions_angstrom": [[-2.91, 6.729, -14.024], [-5.953, 3.52, -13.919], [-3.702, 0.203, -13.996], [-0.171, 0.098, -13.884], [-3.966, -2.806, -13.751], [-7.171, -2.74, -13.761], [-7.225, 0.372, -13.794], [-2.632, 3.555, -13.608], [-4.525, 5.262, -13.302], [-2.041, -1.304, -13.269], [-5.526, -1.105, -13.235], [-7.856, 2.436, -13.179], [-1.218, 5.47, -13.158], [-0.709, 2.161, -13.174], [-4.326, 2.112, -13.121], [-4.854, -3.949, -11.935], [-5.218, 5.344, -11.724], [-1.938, -1.227, -11.551], [-5.704, -1.065, -11.519], [-7.772, 2.37, -11.484], [-8.077, -4.503, -11.498], [-1.605, 5.535, -11.471], [-4.072, 2.086, -11.442], [-6.001, -3.349, -10.82], [-3.603, 6.629, -10.599], [-0.109, 0.001, -10.573], [-7.553, 0.133, -10.563], [-3.789, -0.089, -10.545], [-2.127, 3.353, -10.543], [-5.806, 3.325, -10.531], [-5.779, -3.355, -8.396], [-3.794, 6.671, -8.259], [-0.019, 0.003, -8.235], [-7.647, 0.023, -8.23], [-3.831, -0.02, -8.216], [-1.958, 3.349, -8.219], [-5.778, 3.355, -8.207], [-3.85, -2.258, -7.493], [-7.671, -2.226, -7.494], [-7.711, 4.464, -7.466], [-1.895, 7.78, -7.447], [-5.74, 1.125, -7.441], [-1.926, 1.12, -7.445], [-3.855, 4.469, -7.436], [-7.693, -2.221, -5.104], [-1.923, 7.773, -5.104], [-5.77, 1.11, -5.104], [-7.693, 4.442, -5.104], [-1.923, 1.11, -5.104], [-3.846, 4.442, -5.104], [-3.846, -2.221, -5.104], [-5.77, -1.11, -4.318], [-7.693, 2.221, -4.318], [-3.846, 2.221, -4.318], [-5.77, 5.552, -4.318], [-7.693, -4.442, -4.318], [-1.923, 5.552, -4.318], [-1.923, -1.11, -4.318], [-5.77, -1.11, -1.963], [-7.693, 2.221, -1.963], [-3.846, 2.221, -1.963], [-5.77, 5.552, -1.963], [-7.693, -4.442, -1.963], [-1.923, 5.552, -1.963], [-1.923, -1.11, -1.963], [-3.846, 0.0, -1.178], [-5.77, 3.331, -1.178], [-1.923, 3.331, -1.178], [-3.846, 6.662, -1.178], [-5.77, -3.331, -1.178], [-7.693, 0.0, -1.178], [-1.923, 9.993, -1.178], [-3.846, 0.0, 1.178], [-5.77, 3.331, 1.178], [-1.923, 3.331, 1.178], [-3.846, 6.662, 1.178], [-5.77, -3.331, 1.178], [-7.693, 0.0, 1.178], [-1.923, 9.993, 1.178], [-1.923, 1.11, 1.963], [-3.846, 4.442, 1.963], [-7.693, -2.221, 1.963], [-1.923, 7.773, 1.963], [-3.846, -2.221, 1.963], [-5.77, 1.11, 1.963], [-7.693, 4.442, 1.963], [-1.923, 1.11, 4.318], [-3.846, 4.442, 4.318], [-7.693, -2.221, 4.318], [-1.923, 7.773, 4.318], [-3.846, -2.221, 4.318], [-5.77, 1.11, 4.318], [-7.693, 4.442, 4.318], [-7.693, -4.442, 5.104], [-1.923, 5.552, 5.104], [-5.77, -1.11, 5.104], [-7.693, 2.221, 5.104], [-1.923, -1.11, 5.104], [-3.846, 2.221, 5.104], [-5.77, 5.552, 5.104], [-1.934, -1.114, 7.443], [-7.698, -4.42, 7.447], [-5.774, 5.532, 7.454], [-3.827, 2.221, 7.458], [-7.686, 2.209, 7.466], [-1.93, 5.578, 7.471], [-5.796, -1.12, 7.498], [-0.007, 0.017, 8.172], [-3.85, -0.006, 8.232], [-1.917, 3.364, 8.251], [-3.878, 6.669, 8.238], [-5.75, 3.308, 8.241], [-5.763, -3.364, 8.268], [-7.714, 0.012, 8.334], [-0.054, 0.025, 10.49], [-3.806, -0.014, 10.574], [-3.96, 6.661, 10.58], [-5.687, 3.249, 10.586], [-1.912, 3.417, 10.6], [-5.788, -3.454, 10.626], [-7.752, 0.019, 10.728], [-1.893, 1.223, 11.408], [-7.666, 4.163, 11.444], [-2.154, 7.877, 11.446], [-3.852, 4.495, 11.482], [-5.718, 1.042, 11.511], [-7.622, -2.243, 11.538], [-3.953, -2.224, 11.53], [-2.367, 8.151, 13.137], [-7.656, 3.862, 13.169], [-3.827, 4.575, 13.197], [-7.478, -2.374, 13.257], [-5.632, 0.957, 13.263], [-4.088, -2.146, 13.276], [-3.498, 0.078, 13.523], [-5.654, -3.869, 13.633], [-7.922, 1.297, 13.689], [-0.232, 0.304, 13.78], [-1.866, 3.647, 13.83], [-5.489, 3.246, 13.91], [-3.984, 6.764, 13.906], [-6.031, -1.082, 14.349], [-6.222, 1.362, 17.993], [-3.66, 3.594, 17.987], [-8.772, -0.833, 17.963], [-5.563, -1.965, 18.044], [-3.01, 0.261, 17.964], [-8.132, -4.183, 17.962], [-6.853, 4.712, 18.012], [-4.311, 6.926, 18.016], [-9.414, 2.48, 18.001], [-4.927, -0.103, 19.293], [-2.368, 2.111, 19.255], [-7.504, -2.329, 19.262], [-4.291, -3.443, 19.325], [-1.731, -1.215, 19.27], [-6.858, -5.657, 19.279], [-5.575, 3.224, 19.285], [-3.012, 5.446, 19.254], [-8.14, 1.004, 19.293], [-7.492, 2.857, 20.581], [-4.927, 5.07, 20.589], [-2.373, 7.284, 20.565], [-6.864, -0.482, 20.577], [-4.287, 1.744, 20.552], [-1.725, 3.97, 20.534], [-6.229, -3.809, 20.589], [-3.645, -1.576, 20.599], [-1.093, 0.636, 20.551]]}}, {"contact_face": "(0001)", "contact_strains_percent": [-5.5, -5.5], "area_angstrom2": 89.7, "formula": "Ca44N24Si112", "electron_barrier_eV": 0.74, "hole_barrier_eV": 0.38, "interface_energy_J_per_m2": -0.04, "rough_electron_barriers_at_the_semiconductors_upper_and_lower_faces_from_the_field_in_its_middle_eV": [0.91, 0.57], "k_mesh": [4, 4, 1], "largest_force_eV_per_angstrom": 0.116, "relaxation_settled": true, "thickest_mixed_layer_angstrom": 0.0, "contact_atoms": 68, "contact_atoms_over_3.6_angstrom_from_the_semiconductors": 46, "structure_from_the_learned_potential": {"lattice_angstrom": [[-1.923, 9.993, 0.0], [-7.693, -6.662, 0.0], [3.131, -2.6, 41.424]], "species": ["Ca", "Ca", "Ca", "Ca", "Ca", "Ca", "Ca", "Ca", "N", "N", "N", "N", "N", "N", "Si", "Si", "Si", "Si", "Si", "Si", "Si", "Si", "Si", "Si", "Si", "Si", "Si", "Si", "Si", "Si", "Si", "Si", "Si", "Si", "Si", "Si", "Si", "Si", "Si", "Si", "Si", "Si", "Si", "Si", "Si", "Si", "Si", "Si", "Si", "Si", "Si", "Si", "Si", "Si", "Si", "Si", "Si", "Si", "Si", "Si", "Si", "Si", "Si", "Si", "Si", "Si", "Si", "Si", "Si", "Si", "Si", "Si", "Si", "Si", "Si", "Si", "Si", "Si", "Si", "Si", "Si", "Si", "Si", "Si", "Si", "Si", "Si", "Si", "Si", "Si", "Si", "Si", "Si", "Si", "Si", "Si", "Si", "Si", "Si", "Si", "Si", "Si", "Si", "Si", "Si", "Si", "Si", "Si", "Si", "Si", "Si", "Si", "Si", "Si", "Si", "Si", "Si", "Si", "Si", "Si", "Si", "Si", "Si", "Si", "Si", "Si", "Ca", "Ca", "Ca", "Ca", "Ca", "Ca", "Ca", "Ca", "Ca", "N", "N", "N", "N", "N", "N", "N", "N", "N", "Ca", "Ca", "Ca", "Ca", "Ca", "Ca", "Ca", "Ca", "Ca", "Ca", "Ca", "Ca", "Ca", "Ca", "Ca", "Ca", "Ca", "Ca", "N", "N", "N", "N", "N", "N", "N", "N", "N", "Ca", "Ca", "Ca", "Ca", "Ca", "Ca", "Ca", "Ca", "Ca"], "cartesian_positions_angstrom": [[-1.87, 7.781, -14.516], [-2.01, 3.504, -13.848], [-5.751, -3.334, -13.853], [-3.653, -0.008, -13.858], [-5.84, 3.106, -13.855], [-4.249, 6.501, -13.641], [-7.689, -6.219, -13.598], [-7.36, -0.304, -13.487], [-7.851, 2.082, -13.264], [-2.023, 5.796, -13.257], [-1.696, -1.241, -13.27], [-3.84, 2.222, -13.225], [-7.726, -4.073, -13.106], [-5.415, -1.264, -13.095], [-7.743, 2.171, -11.525], [-1.975, 5.641, -11.52], [-1.838, -1.145, -11.535], [-3.835, 2.223, -11.512], [-5.854, 5.462, -11.482], [-7.722, -4.253, -11.401], [-5.562, -1.177, -11.39], [-5.795, 3.264, -10.626], [-7.677, -6.61, -10.62], [-7.653, -0.041, -10.604], [-3.723, 0.028, -10.59], [-1.987, 3.421, -10.589], [-3.92, 6.647, -10.597], [-5.73, -3.356, -10.495], [-5.779, 3.308, -8.269], [-7.688, -6.648, -8.27], [-7.678, -0.007, -8.258], [-3.802, 0.007, -8.25], [-1.942, 3.364, -8.25], [-3.855, 6.66, -8.248], [-5.757, -3.339, -8.178], [-1.918, 7.776, -7.48], [-5.749, 1.096, -7.468], [-3.869, 4.441, -7.46], [-1.905, 1.135, -7.459], [-7.697, -2.219, -7.453], [-7.685, 4.424, -7.451], [-3.832, -2.209, -7.447], [-7.693, -2.221, -5.104], [-1.923, 7.773, -5.104], [-5.77, 1.11, -5.104], [-7.693, 4.442, -5.104], [-1.923, 1.11, -5.104], [-3.846, 4.442, -5.104], [-3.846, -2.221, -5.104], [-5.77, -1.11, -4.318], [-7.693, 2.221, -4.318], [-3.846, 2.221, -4.318], [-5.77, 5.552, -4.318], [-7.693, -4.442, -4.318], [-1.923, 5.552, -4.318], [-1.923, -1.11, -4.318], [-5.77, -1.11, -1.963], [-7.693, 2.221, -1.963], [-3.846, 2.221, -1.963], [-5.77, 5.552, -1.963], [-7.693, -4.442, -1.963], [-1.923, 5.552, -1.963], [-1.923, -1.11, -1.963], [-3.846, 0.0, -1.178], [-5.77, 3.331, -1.178], [-1.923, 3.331, -1.178], [-3.846, 6.662, -1.178], [-5.77, -3.331, -1.178], [-7.693, 0.0, -1.178], [-1.923, 9.993, -1.178], [-3.846, 0.0, 1.178], [-5.77, 3.331, 1.178], [-1.923, 3.331, 1.178], [-3.846, 6.662, 1.178], [-5.77, -3.331, 1.178], [-7.693, 0.0, 1.178], [-1.923, 9.993, 1.178], [-1.923, 1.11, 1.963], [-3.846, 4.442, 1.963], [-7.693, -2.221, 1.963], [-1.923, 7.773, 1.963], [-3.846, -2.221, 1.963], [-5.77, 1.11, 1.963], [-7.693, 4.442, 1.963], [-1.923, 1.11, 4.318], [-3.846, 4.442, 4.318], [-7.693, -2.221, 4.318], [-1.923, 7.773, 4.318], [-3.846, -2.221, 4.318], [-5.77, 1.11, 4.318], [-7.693, 4.442, 4.318], [-7.693, -4.442, 5.104], [-1.923, 5.552, 5.104], [-5.77, -1.11, 5.104], [-7.693, 2.221, 5.104], [-1.923, -1.11, 5.104], [-3.846, 2.221, 5.104], [-5.77, 5.552, 5.104], [-7.703, 2.221, 7.451], [-3.844, 2.218, 7.45], [-5.779, -1.114, 7.458], [-5.778, 5.559, 7.47], [-1.938, 5.546, 7.474], [-1.922, -1.116, 7.475], [-7.696, -4.443, 7.48], [-5.772, 3.323, 8.219], [-7.7, 0.004, 8.238], [-3.858, 0.001, 8.237], [-9.611, 3.325, 8.274], [-1.936, 3.321, 8.275], [-5.775, -3.323, 8.282], [-3.857, 6.658, 8.29], [-5.786, 3.309, 10.562], [-3.865, 0.028, 10.588], [-7.694, 0.004, 10.588], [-1.958, 3.307, 10.644], [-9.586, 3.31, 10.644], [-5.784, -3.298, 10.655], [-3.874, 6.653, 10.668], [-7.757, -2.194, 11.424], [-7.637, 4.456, 11.436], [-1.916, 1.05, 11.441], [-3.914, 4.393, 11.477], [-1.908, 7.732, 11.481], [-3.86, -2.146, 11.48], [-5.79, 1.121, 11.482], [-3.417, 8.657, 14.022], [-2.66, 5.33, 14.078], [-5.327, 3.076, 14.079], [-7.822, 0.825, 14.082], [-5.947, 6.319, 14.085], [-4.624, -0.266, 14.085], [-2.104, 2.051, 14.222], [-8.584, 4.166, 14.225], [-7.164, -2.513, 14.29], [-4.014, 6.77, 15.364], [-9.163, 2.313, 15.456], [-2.738, 0.141, 15.461], [-5.929, 1.216, 15.475], [-3.387, 3.481, 15.494], [-6.617, 4.53, 15.496], [-8.467, -1.004, 15.5], [-5.262, -2.13, 15.501], [-7.878, -4.325, 15.578], [-2.108, 7.141, 16.66], [-3.339, -1.747, 16.662], [-4.667, 4.944, 16.675], [-7.23, 2.668, 16.71], [-4.032, 1.608, 16.711], [-6.541, -0.614, 16.734], [-0.838, 0.449, 16.746], [-1.477, 3.848, 16.785], [-5.911, -3.977, 16.786], [-9.085, 2.25, 20.83], [-3.957, 6.679, 20.844], [-8.463, -1.076, 20.784], [-6.503, 4.465, 20.843], [-3.326, 3.362, 20.855], [-7.81, -4.419, 20.811], [-5.868, 1.162, 20.802], [-2.667, 0.041, 20.836], [-5.219, -2.202, 20.775], [-2.035, 7.058, 22.13], [-4.6, 4.837, 22.179], [-1.401, 3.731, 22.117], [-7.158, 2.619, 22.137], [-3.953, 1.516, 22.155], [-0.752, 0.404, 22.142], [-6.519, -0.705, 22.02], [-3.312, -1.828, 22.118], [-5.874, -4.047, 22.097], [-8.44, 4.108, 23.4], [-3.316, 8.543, 23.412], [-7.786, 0.75, 23.381], [-5.894, 6.333, 23.434], [-2.66, 5.201, 23.436], [-7.156, -2.547, 23.326], [-5.245, 2.97, 23.461], [-2.022, 1.897, 23.45], [-4.61, -0.354, 23.366]]}, "structure_relaxed_in_r2scan": {"lattice_angstrom": [[-1.923, 9.993, 0.0], [-7.693, -6.662, 0.0], [3.276, -2.31, 41.322]], "species": ["Ca", "Ca", "Ca", "Ca", "Ca", "Ca", "Ca", "Ca", "N", "N", "N", "N", "N", "N", "Si", "Si", "Si", "Si", "Si", "Si", "Si", "Si", "Si", "Si", "Si", "Si", "Si", "Si", "Si", "Si", "Si", "Si", "Si", "Si", "Si", "Si", "Si", "Si", "Si", "Si", "Si", "Si", "Si", "Si", "Si", "Si", "Si", "Si", "Si", "Si", "Si", "Si", "Si", "Si", "Si", "Si", "Si", "Si", "Si", "Si", "Si", "Si", "Si", "Si", "Si", "Si", "Si", "Si", "Si", "Si", "Si", "Si", "Si", "Si", "Si", "Si", "Si", "Si", "Si", "Si", "Si", "Si", "Si", "Si", "Si", "Si", "Si", "Si", "Si", "Si", "Si", "Si", "Si", "Si", "Si", "Si", "Si", "Si", "Si", "Si", "Si", "Si", "Si", "Si", "Si", "Si", "Si", "Si", "Si", "Si", "Si", "Si", "Si", "Si", "Si", "Si", "Si", "Si", "Si", "Si", "Si", "Si", "Si", "Si", "Si", "Si", "Ca", "Ca", "Ca", "Ca", "Ca", "Ca", "Ca", "Ca", "Ca", "N", "N", "N", "N", "N", "N", "N", "N", "N", "Ca", "Ca", "Ca", "Ca", "Ca", "Ca", "Ca", "Ca", "Ca", "Ca", "Ca", "Ca", "Ca", "Ca", "Ca", "Ca", "Ca", "Ca", "N", "N", "N", "N", "N", "N", "N", "N", "N", "Ca", "Ca", "Ca", "Ca", "Ca", "Ca", "Ca", "Ca", "Ca"], "cartesian_positions_angstrom": [[-1.903, 7.773, -14.532], [-2.008, 3.5, -13.826], [-5.753, -3.328, -13.838], [-3.661, -0.005, -13.896], [-5.837, 3.124, -13.817], [-4.225, 6.541, -13.483], [-7.682, -6.243, -13.558], [-7.353, -0.27, -13.527], [-7.848, 2.09, -13.291], [-2.006, 5.801, -13.261], [-1.714, -1.201, -13.269], [-3.847, 2.217, -13.251], [-7.724, -4.086, -13.123], [-5.417, -1.248, -13.121], [-7.754, 2.165, -11.54], [-1.96, 5.641, -11.517], [-1.854, -1.125, -11.523], [-3.846, 2.218, -11.529], [-5.875, 5.459, -11.435], [-7.732, -4.256, -11.409], [-5.577, -1.175, -11.407], [-5.801, 3.255, -10.635], [-7.677, -6.609, -10.616], [-7.649, -0.04, -10.615], [-3.748, 0.031, -10.594], [-1.998, 3.409, -10.6], [-3.913, 6.651, -10.584], [-5.756, -3.347, -10.5], [-5.783, 3.306, -8.273], [-7.688, -6.646, -8.26], [-7.676, -0.006, -8.261], [-3.807, 0.011, -8.247], [-1.946, 3.363, -8.251], [-3.855, 6.664, -8.237], [-5.762, -3.332, -8.179], [-1.913, 7.778, -7.48], [-5.752, 1.1, -7.467], [-3.871, 4.439, -7.462], [-1.909, 1.136, -7.461], [-7.702, -2.218, -7.456], [-7.684, 4.429, -7.453], [-3.836, -2.204, -7.448], [-7.693, -2.221, -5.104], [-1.923, 7.773, -5.104], [-5.77, 1.11, -5.104], [-7.693, 4.442, -5.104], [-1.923, 1.11, -5.104], [-3.846, 4.442, -5.104], [-3.846, -2.221, -5.104], [-5.77, -1.11, -4.318], [-7.693, 2.221, -4.318], [-3.846, 2.221, -4.318], [-5.77, 5.552, -4.318], [-7.693, -4.442, -4.318], [-1.923, 5.552, -4.318], [-1.923, -1.11, -4.318], [-5.77, -1.11, -1.963], [-7.693, 2.221, -1.963], [-3.846, 2.221, -1.963], [-5.77, 5.552, -1.963], [-7.693, -4.442, -1.963], [-1.923, 5.552, -1.963], [-1.923, -1.11, -1.963], [-3.846, 0.0, -1.178], [-5.77, 3.331, -1.178], [-1.923, 3.331, -1.178], [-3.846, 6.662, -1.178], [-5.77, -3.331, -1.178], [-7.693, 0.0, -1.178], [-1.923, 9.993, -1.178], [-3.846, 0.0, 1.178], [-5.77, 3.331, 1.178], [-1.923, 3.331, 1.178], [-3.846, 6.662, 1.178], [-5.77, -3.331, 1.178], [-7.693, 0.0, 1.178], [-1.923, 9.993, 1.178], [-1.923, 1.11, 1.963], [-3.846, 4.442, 1.963], [-7.693, -2.221, 1.963], [-1.923, 7.773, 1.963], [-3.846, -2.221, 1.963], [-5.77, 1.11, 1.963], [-7.693, 4.442, 1.963], [-1.923, 1.11, 4.318], [-3.846, 4.442, 4.318], [-7.693, -2.221, 4.318], [-1.923, 7.773, 4.318], [-3.846, -2.221, 4.318], [-5.77, 1.11, 4.318], [-7.693, 4.442, 4.318], [-7.693, -4.442, 5.104], [-1.923, 5.552, 5.104], [-5.77, -1.11, 5.104], [-7.693, 2.221, 5.104], [-1.923, -1.11, 5.104], [-3.846, 2.221, 5.104], [-5.77, 5.552, 5.104], [-7.687, 2.224, 7.455], [-3.835, 2.218, 7.456], [-5.766, -1.11, 7.468], [-5.763, 5.56, 7.475], [-1.921, 5.549, 7.479], [-1.912, -1.111, 7.481], [-7.684, -4.441, 7.491], [-5.761, 3.327, 8.211], [-7.688, 0.009, 8.231], [-3.846, 0.004, 8.234], [-9.599, 3.327, 8.263], [-1.927, 3.324, 8.259], [-5.764, -3.322, 8.27], [-3.843, 6.662, 8.271], [-5.742, 3.308, 10.559], [-3.833, 0.029, 10.596], [-7.659, 0.017, 10.591], [-1.93, 3.304, 10.644], [-9.538, 3.307, 10.644], [-5.736, -3.297, 10.662], [-3.833, 6.654, 10.649], [-7.724, -2.192, 11.359], [-7.593, 4.459, 11.41], [-1.872, 1.048, 11.398], [-3.882, 4.406, 11.451], [-1.884, 7.734, 11.465], [-3.812, -2.148, 11.46], [-5.76, 1.128, 11.47], [-3.421, 8.648, 13.987], [-2.672, 5.339, 14.052], [-5.332, 3.083, 14.034], [-7.826, 0.823, 14.048], [-5.951, 6.321, 14.052], [-4.622, -0.272, 14.046], [-2.108, 2.051, 14.18], [-8.591, 4.154, 14.182], [-7.17, -2.516, 14.242], [-4.016, 6.768, 15.346], [-9.166, 2.308, 15.426], [-2.738, 0.142, 15.418], [-5.928, 1.213, 15.442], [-3.384, 3.483, 15.46], [-6.62, 4.523, 15.456], [-8.463, -1.008, 15.458], [-5.265, -2.137, 15.458], [-7.879, -4.329, 15.525], [-2.105, 7.138, 16.623], [-3.344, -1.746, 16.619], [-4.671, 4.939, 16.638], [-7.231, 2.664, 16.666], [-4.032, 1.611, 16.664], [-6.538, -0.62, 16.687], [-0.841, 0.45, 16.696], [-1.47, 3.845, 16.734], [-5.916, -3.984, 16.732], [-9.093, 2.24, 20.712], [-3.964, 6.674, 20.731], [-8.466, -1.084, 20.691], [-6.514, 4.464, 20.724], [-3.331, 3.36, 20.735], [-7.817, -4.421, 20.695], [-5.881, 1.144, 20.7], [-2.683, 0.027, 20.709], [-5.236, -2.204, 20.676], [-2.042, 7.053, 22.021], [-4.605, 4.834, 22.059], [-1.407, 3.724, 22.003], [-7.166, 2.613, 22.013], [-3.962, 1.506, 22.026], [-0.761, 0.395, 22.01], [-6.526, -0.715, 21.946], [-3.322, -1.829, 21.998], [-5.885, -4.053, 21.986], [-8.451, 4.094, 23.265], [-3.328, 8.537, 23.285], [-7.8, 0.753, 23.278], [-5.903, 6.331, 23.31], [-2.667, 5.201, 23.327], [-7.167, -2.558, 23.227], [-5.249, 2.971, 23.319], [-2.036, 1.882, 23.295], [-4.615, -0.359, 23.265]]}}], "notes_on_the_results": {"notes": ["at hole barriers under 0.25 eV the Fermi level is inside r²SCAN's own valence band, whose holes may hold the barrier up", "a negative interface energy may mean that the two crystals gain by reacting, or may come from where a free chemical potential was put in its range. The barrier is that of the arrangements found, and another search could give a different one", "the search could add or remove atoms at the chemical potentials given, as if from a reservoir, and the interface energy includes what that gained; had the two crystals been their only source, with pure elements left over, the same cells would give 0.45 J/m², or less if those elements reacted in turn"]}, "run_times": ["structure search with the learned potential PET-MAD, 4 runs (168 to 180 atoms): 595 to 906 s each on 16 vCPUs (AMD EPYC, Intel Xeon).", "r²SCAN relaxation in our DFT code, 2 runs (169 to 180 atoms): 124 to 404 s each on 16 vCPUs (AMD EPYC, Intel Xeon).", "r²SCAN single point in our DFT code (169 atoms): 1,074 s on 16 vCPUs (Intel Xeon).", "r²SCAN single point in our DFT code (180 atoms): 216 s on 16 vCPUs (AMD EPYC)."]}